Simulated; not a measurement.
{"material": "Pt₃Sn(111) on Ti-ended Ti₂AlN(0001) (211 MAX structure)", "family": "metal films on ceramics with which they would react", "design": {"metal": "Pt3Sn(111)", "substrate": "Ti2AlN(0001):Ti"}, "interface": "Pt₃Sn(111) on Ti-ended Ti₂AlN(0001) (211 MAX structure)", "metal_structure": "L1₂", "model": "A clean film on a clean face, at 0 K. It is strained to a common cell with at least six of its atoms to a layer, and never to a smaller one or a multiple of that, even where the two lattices match, so it usually meets the face at many different sites. The work of adhesion is the work to part them, or twice the metal's surface energy if that is less. The contact angle follows from it by the Young–Dupré equation.", "method": "r²SCAN+rVV10 with PAW at 450 eV, in the DFT code. The learned potential PET-MAD searched for the face's reconstruction and the film's placing, and DFT relaxed the lowest that it found, with the ceramic's lower half held and the film's outer layers rigid. There is no dipole correction. Each material's crystal and surface energy, and an insulator's band edges, were calculated once beforehand, and aren't among this design's timed runs.", "check_against_measurements": {"summary": "This method failed its check. On 45 pairs that would react, changes in the work of adhesion were 1.3 J/m² from those of liquid drops, mostly read at second hand, where 0.45 was allowed and predicting none gives 0.94. Under half of the large changes had the right sign. The drops' works were divided by 0.78, for temperature. A real drop lies on the products of its reaction, while this film lies on the unreacted crystal. The angle was not scored, and the height and any barrier are unchecked.", "properties": {}}, "warnings": ["This face's ending names its highest atoms, or an ionic crystal's highest cation, which needn't make up its whole outer plane.", "The film is perfectly ordered, and none of its elements is let gather at a face. Its contact angle is only formal."], "caution": "Some of these results are doubtful; see the notes after them.", "work_of_adhesion_J_per_m2": 3.42, "work_to_part_J_per_m2": 5.03, "work_to_part_before_sides_relax_J_per_m2": 5.79, "work_to_part_by_PET_MAD_J_per_m2": 4.53, "given_back_as_sides_relax_J_per_m2": {"film": 0.71, "ceramic": 0.05}, "contact_angle_degrees": 0, "metal_surface_energy_J_per_m2": 1.71, "ceramic_surface_energy_mean_of_both_faces_J_per_m2": 2.55, "first_layer_above_highest_ceramic_atom_angstrom": 2.24, "first_layer_to_nearest_ceramic_atom": {"Pt–Al": {"least_angstrom": 6.83, "mean_angstrom": 6.87, "film_atoms": 12, "film_atoms_near_the_least": 12, "near_means_within_angstrom": 0.35}, "Pt–Ti": {"least_angstrom": 2.46, "mean_angstrom": 2.54, "film_atoms": 12, "film_atoms_near_the_least": 12, "near_means_within_angstrom": 0.35}, "Pt–N": {"least_angstrom": 3.34, "mean_angstrom": 3.53, "film_atoms": 12, "film_atoms_near_the_least": 12, "near_means_within_angstrom": 0.35}, "Sn–Al": {"least_angstrom": 7.41, "mean_angstrom": 7.45, "film_atoms": 4, "film_atoms_near_the_least": 4, "near_means_within_angstrom": 0.35}, "Sn–Ti": {"least_angstrom": 2.88, "mean_angstrom": 3.05, "film_atoms": 4, "film_atoms_near_the_least": 4, "near_means_within_angstrom": 0.35}, "Sn–N": {"least_angstrom": 3.98, "mean_angstrom": 4.08, "film_atoms": 4, "film_atoms_near_the_least": 3, "near_means_within_angstrom": 0.35}}, "in_the_top_angstrom_of_a_cell_of_the_bare_face": "1 Ti", "area_angstrom2": 99.4, "film_principal_strains": [-0.0555, -0.0555], "angle_as_laid_between_film_shortest_in_plane_bond_and_face_shortest_repeat_degrees": 13.9, "k_mesh": [3, 3, 1], "crystals": ["Ti₂AlN is indexed in P63/mmc, with a = 2.971 Å, c = 13.601 Å, as DFT relaxed it. It started from the Materials Project's entry mp-4978, which PET-MAD relaxed first.", "Pt₃Sn is indexed in Pm-3m, with a = 4.010 Å, as DFT relaxed it. It started from the Crystallography Open Database's entry 1523555, which PET-MAD relaxed first."], "structure_relaxed_by_PET_MAD": {"cell_angstrom": [[-7.427, -7.719, 0.0], [2.971, -10.292, 0.0], [0.0, 0.0, 32.252]], "elements": ["Al", "Al", "Al", "Al", "Al", "Al", "Al", "Al", "Al", "Al", "Al", "Al", "Al", "Ti", "Ti", "Ti", "Ti", "Ti", "Ti", "Ti", "Ti", "Ti", "Ti", "Ti", "Ti", "Ti", "N", "N", "N", "N", "N", "N", "N", "N", "N", "N", "N", "N", "N", "Ti", "Ti", "Ti", "Ti", "Ti", "Ti", "Ti", "Ti", "Ti", "Ti", "Ti", "Ti", "Ti", "Al", "Al", "Al", "Al", "Al", "Al", "Al", "Al", "Al", "Al", "Al", "Al", "Al", "Ti", "Ti", "Ti", "Ti", "Ti", "Ti", "Ti", "Ti", "Ti", "Ti", "Ti", "Ti", "Ti", "N", "N", "N", "N", "N", "N", "N", "N", "N", "N", "N", "N", "N", "Ti", "Ti", "Ti", "Ti", "Ti", "Ti", "Ti", "Ti", "Ti", "Ti", "Ti", "Ti", "Ti", "Pt", "Pt", "Pt", "Pt", "Pt", "Pt", "Pt", "Pt", "Pt", "Pt", "Pt", "Pt", "Sn", "Sn", "Sn", "Sn", "Pt", "Pt", "Pt", "Pt", "Pt", "Pt", "Pt", "Pt", "Pt", "Pt", "Pt", "Pt", "Sn", "Sn", "Sn", "Sn", "Pt", "Pt", "Pt", "Pt", "Pt", "Pt", "Pt", "Pt", "Pt", "Pt", "Pt", "Pt", "Sn", "Sn", "Sn", "Sn", "Pt", "Pt", "Pt", "Pt", "Pt", "Pt", "Pt", "Pt", "Pt", "Pt", "Pt", "Pt", "Sn", "Sn", "Sn", "Sn"], "positions_angstrom": [[-2.971, -13.722, 5.5], [-4.456, -11.149, 5.5], [-5.942, -8.576, 5.5], [-1.485, -11.149, 5.5], [-2.971, -8.576, 5.5], [-4.456, -6.004, 5.5], [0.0, -8.576, 5.5], [-1.485, -6.004, 5.5], [-2.971, -3.431, 5.5], [1.486, -6.004, 5.5], [0.0, -3.431, 5.5], [1.486, -11.149, 5.5], [-4.456, -16.295, 5.5], [-1.485, -14.58, 7.725], [-2.971, -12.007, 7.725], [-4.456, -9.434, 7.725], [0.0, -12.007, 7.725], [-1.485, -9.434, 7.725], [-2.971, -6.861, 7.725], [1.486, -9.434, 7.725], [0.0, -6.861, 7.725], [-1.485, -4.288, 7.725], [-4.456, -14.58, 7.725], [-5.942, -12.007, 7.725], [0.0, -1.715, 7.725], [-5.942, -6.861, 7.725], [-2.971, -15.438, 8.906], [-4.456, -12.865, 8.906], [-5.942, -10.292, 8.906], [-1.485, -12.865, 8.906], [-2.971, -10.292, 8.906], [-4.456, -7.719, 8.906], [0.0, -10.292, 8.906], [-1.485, -7.719, 8.906], [-2.971, -5.146, 8.906], [1.486, -7.719, 8.906], [0.0, -5.146, 8.906], [-1.485, -2.573, 8.906], [0.0, -0.0, 8.906], [-2.971, -13.722, 10.068], [-4.456, -11.149, 10.068], [-5.942, -8.576, 10.068], [-1.485, -11.149, 10.068], [-2.971, -8.576, 10.068], [-4.456, -6.003, 10.068], [0.0, -8.576, 10.068], [-1.485, -6.003, 10.068], [-2.971, -3.43, 10.068], [1.486, -6.003, 10.068], [0.0, -3.43, 10.068], [1.486, -11.149, 10.068], [-4.456, -16.295, 10.068], [-1.493, -14.569, 12.298], [-2.98, -12.008, 12.299], [-4.466, -9.446, 12.293], [0.002, -12.005, 12.293], [-1.471, -9.433, 12.292], [-2.971, -6.849, 12.293], [1.492, -9.43, 12.3], [0.008, -6.86, 12.304], [-1.484, -4.288, 12.296], [-4.463, -14.576, 12.306], [-5.947, -12.016, 12.304], [-0.001, -1.721, 12.296], [-5.947, -6.856, 12.299], [-2.994, -13.711, 14.549], [-4.486, -11.166, 14.549], [-5.943, -8.595, 14.529], [-1.482, -11.141, 14.521], [-2.967, -8.579, 14.506], [-4.457, -5.981, 14.534], [0.024, -8.592, 14.545], [-1.49, -6.01, 14.536], [-2.975, -3.424, 14.52], [1.484, -6.021, 14.572], [-0.009, -3.448, 14.535], [1.495, -11.16, 14.522], [-4.449, -16.289, 14.553], [-2.97, -15.416, 15.72], [-4.481, -12.866, 15.761], [-5.953, -10.317, 15.721], [-1.502, -12.834, 15.687], [-2.993, -10.271, 15.655], [-4.438, -7.712, 15.645], [0.018, -10.288, 15.705], [-1.495, -7.75, 15.666], [-2.993, -5.143, 15.698], [1.508, -7.732, 15.754], [-0.025, -5.182, 15.723], [-1.49, -2.581, 15.708], [3.003, -10.303, 15.691], [-1.482, -14.507, 16.865], [-2.998, -11.946, 16.834], [-4.469, -9.396, 16.838], [0.0, -11.998, 16.835], [-1.507, -9.467, 16.858], [-2.957, -6.882, 16.852], [1.549, -9.486, 16.877], [-0.036, -6.952, 16.858], [-1.517, -4.305, 16.847], [-4.426, -14.576, 16.926], [-6.028, -12.036, 16.91], [-0.001, -1.723, 16.853], [-5.874, -6.85, 16.834], [-5.165, -12.018, 19.28], [-4.018, -17.211, 19.087], [-9.099, -15.726, 19.015], [-7.5, -21.201, 18.982], [-2.667, -12.881, 19.115], [-1.355, -17.971, 18.997], [-6.604, -16.441, 19.153], [-4.819, -21.546, 19.007], [-3.289, -10.194, 18.997], [-2.028, -15.457, 19.13], [-7.136, -13.819, 19.179], [-5.853, -19.084, 18.978], [-4.612, -14.663, 19.846], [-3.074, -19.762, 19.698], [-8.3, -18.53, 19.676], [-6.815, -23.601, 19.685], [-6.093, -15.068, 22.035], [-4.589, -20.219, 21.916], [-2.357, -11.212, 21.902], [-0.879, -16.359, 21.908], [-3.469, -15.735, 22.01], [-4.944, -10.567, 21.958], [-7.178, -19.579, 21.911], [-8.672, -14.429, 21.905], [-4.201, -13.132, 22.028], [-2.726, -18.283, 21.918], [-7.929, -16.997, 21.911], [-6.44, -22.14, 21.934], [-5.339, -17.649, 21.895], [-6.808, -12.486, 21.874], [-1.608, -13.792, 21.901], [-3.095, -8.636, 21.943], [-3.104, -14.223, 24.437], [-1.618, -19.369, 24.437], [-6.818, -18.083, 24.437], [-5.332, -23.228, 24.437], [-5.704, -13.58, 24.437], [-4.218, -18.726, 24.437], [-9.417, -17.439, 24.437], [-7.932, -22.585, 24.437], [-4.961, -16.153, 24.437], [-3.475, -21.299, 24.437], [-8.674, -20.012, 24.437], [-7.189, -25.158, 24.437], [-3.847, -11.65, 24.437], [-2.361, -16.796, 24.437], [-7.56, -15.51, 24.437], [-6.075, -20.656, 24.437], [-5.332, -12.079, 26.752], [-3.847, -17.225, 26.752], [-9.046, -15.938, 26.752], [-7.56, -21.084, 26.752], [-2.733, -12.722, 26.752], [-1.247, -17.868, 26.752], [-6.446, -16.582, 26.752], [-4.961, -21.728, 26.752], [-3.475, -10.15, 26.752], [-1.99, -15.295, 26.752], [-7.189, -14.009, 26.752], [-5.704, -19.155, 26.752], [-4.589, -14.652, 26.752], [-3.104, -19.798, 26.752], [-8.303, -18.511, 26.752], [-6.818, -23.657, 26.752]]}, "structure_relaxed_by_DFT": {"cell_angstrom": [[-7.427, -7.719, 0.0], [2.971, -10.292, 0.0], [0.0, 0.0, 32.252]], "elements": ["Al", "Al", "Al", "Al", "Al", "Al", "Al", "Al", "Al", "Al", "Al", "Al", "Al", "Ti", "Ti", "Ti", "Ti", "Ti", "Ti", "Ti", "Ti", "Ti", "Ti", "Ti", "Ti", "Ti", "N", "N", "N", "N", "N", "N", "N", "N", "N", "N", "N", "N", "N", "Ti", "Ti", "Ti", "Ti", "Ti", "Ti", "Ti", "Ti", "Ti", "Ti", "Ti", "Ti", "Ti", "Al", "Al", "Al", "Al", "Al", "Al", "Al", "Al", "Al", "Al", "Al", "Al", "Al", "Ti", "Ti", "Ti", "Ti", "Ti", "Ti", "Ti", "Ti", "Ti", "Ti", "Ti", "Ti", "Ti", "N", "N", "N", "N", "N", "N", "N", "N", "N", "N", "N", "N", "N", "Ti", "Ti", "Ti", "Ti", "Ti", "Ti", "Ti", "Ti", "Ti", "Ti", "Ti", "Ti", "Ti", "Pt", "Pt", "Pt", "Pt", "Pt", "Pt", "Pt", "Pt", "Pt", "Pt", "Pt", "Pt", "Sn", "Sn", "Sn", "Sn", "Pt", "Pt", "Pt", "Pt", "Pt", "Pt", "Pt", "Pt", "Pt", "Pt", "Pt", "Pt", "Sn", "Sn", "Sn", "Sn", "Pt", "Pt", "Pt", "Pt", "Pt", "Pt", "Pt", "Pt", "Pt", "Pt", "Pt", "Pt", "Sn", "Sn", "Sn", "Sn", "Pt", "Pt", "Pt", "Pt", "Pt", "Pt", "Pt", "Pt", "Pt", "Pt", "Pt", "Pt", "Sn", "Sn", "Sn", "Sn"], "positions_angstrom": [[-2.971, -13.722, 5.5], [-4.456, -11.149, 5.5], [-5.942, -8.576, 5.5], [-1.485, -11.149, 5.5], [-2.971, -8.576, 5.5], [-4.456, -6.004, 5.5], [0.0, -8.576, 5.5], [-1.485, -6.004, 5.5], [-2.971, -3.431, 5.5], [1.486, -6.004, 5.5], [0.0, -3.431, 5.5], [1.486, -11.149, 5.5], [-4.456, -16.295, 5.5], [-1.485, -14.58, 7.725], [-2.971, -12.007, 7.725], [-4.456, -9.434, 7.725], [0.0, -12.007, 7.725], [-1.485, -9.434, 7.725], [-2.971, -6.861, 7.725], [1.486, -9.434, 7.725], [0.0, -6.861, 7.725], [-1.485, -4.288, 7.725], [-4.456, -14.58, 7.725], [-5.942, -12.007, 7.725], [0.0, -1.715, 7.725], [-5.942, -6.861, 7.725], [-2.971, -15.438, 8.906], [-4.456, -12.865, 8.906], [-5.942, -10.292, 8.906], [-1.485, -12.865, 8.906], [-2.971, -10.292, 8.906], [-4.456, -7.719, 8.906], [0.0, -10.292, 8.906], [-1.485, -7.719, 8.906], [-2.971, -5.146, 8.906], [1.486, -7.719, 8.906], [0.0, -5.146, 8.906], [-1.485, -2.573, 8.906], [0.0, -0.0, 8.906], [-2.971, -13.722, 10.068], [-4.456, -11.149, 10.068], [-5.942, -8.576, 10.068], [-1.485, -11.149, 10.068], [-2.971, -8.576, 10.068], [-4.456, -6.003, 10.068], [0.0, -8.576, 10.068], [-1.485, -6.003, 10.068], [-2.971, -3.43, 10.068], [1.486, -6.003, 10.068], [0.0, -3.43, 10.068], [1.486, -11.149, 10.068], [-4.456, -16.295, 10.068], [-1.501, -14.571, 12.298], [-2.98, -12.012, 12.298], [-4.465, -9.451, 12.287], [0.002, -12.005, 12.289], [-1.473, -9.43, 12.287], [-2.983, -6.852, 12.286], [1.494, -9.432, 12.299], [0.005, -6.86, 12.3], [-1.494, -4.288, 12.291], [-4.463, -14.579, 12.311], [-5.949, -12.024, 12.302], [-0.004, -1.728, 12.29], [-5.952, -6.859, 12.297], [-2.998, -13.715, 14.557], [-4.488, -11.174, 14.548], [-5.952, -8.591, 14.512], [-1.484, -11.145, 14.507], [-2.978, -8.578, 14.501], [-4.473, -5.979, 14.538], [0.023, -8.584, 14.543], [-1.5, -6.004, 14.515], [-2.984, -3.422, 14.522], [1.481, -6.022, 14.57], [-0.015, -3.448, 14.531], [1.492, -11.156, 14.52], [-4.454, -16.286, 14.559], [-2.983, -15.42, 15.737], [-4.479, -12.874, 15.763], [-5.954, -10.317, 15.698], [-1.511, -12.831, 15.688], [-2.993, -10.27, 15.642], [-4.442, -7.72, 15.639], [0.011, -10.284, 15.691], [-1.507, -7.745, 15.646], [-3.0, -5.144, 15.687], [1.497, -7.726, 15.758], [-0.03, -5.185, 15.705], [-1.493, -2.581, 15.701], [3.003, -10.299, 15.688], [-1.475, -14.506, 16.864], [-2.998, -11.943, 16.839], [-4.48, -9.409, 16.82], [-0.011, -11.995, 16.819], [-1.512, -9.461, 16.826], [-2.961, -6.875, 16.83], [1.538, -9.496, 16.867], [-0.055, -6.93, 16.85], [-1.515, -4.315, 16.829], [-4.445, -14.578, 16.969], [-6.038, -12.029, 16.895], [0.002, -1.718, 16.83], [-5.881, -6.865, 16.838], [-5.148, -12.03, 19.24], [-3.94, -17.203, 19.098], [-9.026, -15.769, 18.985], [-7.47, -21.18, 18.975], [-2.646, -12.838, 19.106], [-1.297, -17.917, 18.971], [-6.513, -16.44, 19.165], [-4.809, -21.562, 18.99], [-3.312, -10.181, 18.98], [-1.998, -15.417, 19.134], [-7.093, -13.855, 19.15], [-5.802, -19.092, 18.965], [-4.559, -14.644, 19.849], [-3.034, -19.76, 19.59], [-8.276, -18.498, 19.545], [-6.774, -23.614, 19.584], [-6.084, -15.067, 22.03], [-4.574, -20.205, 21.872], [-2.342, -11.207, 21.783], [-0.856, -16.355, 21.879], [-3.435, -15.724, 22.02], [-4.926, -10.55, 21.948], [-7.163, -19.566, 21.84], [-8.647, -14.412, 21.837], [-4.189, -13.104, 22.032], [-2.716, -18.268, 21.815], [-7.922, -16.985, 21.881], [-6.423, -22.124, 21.895], [-5.33, -17.638, 21.815], [-6.791, -12.464, 21.791], [-1.583, -13.782, 21.836], [-3.08, -8.625, 21.833], [-3.096, -14.213, 24.407], [-1.61, -19.359, 24.407], [-6.81, -18.072, 24.407], [-5.324, -23.218, 24.407], [-5.695, -13.57, 24.408], [-4.21, -18.716, 24.408], [-9.409, -17.429, 24.408], [-7.924, -22.575, 24.408], [-4.953, -16.143, 24.408], [-3.467, -21.288, 24.408], [-8.666, -20.002, 24.408], [-7.181, -25.148, 24.408], [-3.839, -11.64, 24.408], [-2.353, -16.786, 24.408], [-7.552, -15.499, 24.408], [-6.067, -20.645, 24.408], [-5.324, -12.069, 26.722], [-3.838, -17.215, 26.722], [-9.038, -15.928, 26.722], [-7.552, -21.074, 26.722], [-2.724, -12.712, 26.722], [-1.239, -17.858, 26.722], [-6.438, -16.571, 26.722], [-4.953, -21.717, 26.722], [-3.467, -10.139, 26.722], [-1.982, -15.285, 26.722], [-7.181, -13.998, 26.722], [-5.695, -19.144, 26.722], [-4.581, -14.642, 26.722], [-3.096, -19.788, 26.722], [-8.295, -18.501, 26.722], [-6.81, -23.647, 26.722]]}, "work_of_adhesion_is_capped": "The calculated work to part is larger than the metal's own work of cohesion, so the work of adhesion is the latter. The work to part is the interface's, and a margin of under about 0.1 J/m² doesn't settle which would break first.", "notes_on_the_results": {"known_limit": "The work to part is the strained film's, while the metal's surface energy is the unstrained one. The contact angle, the cap on the work of adhesion and any interface energy therefore mix the two, and may be biased where the strain changes the film's area by over 5%, as it does in this cell. The size of that bias wasn't calculated. ", "warnings": ["By PET-MAD's energies of known phases, these two would react, by 0.37 eV an atom. This is their contact before any new phase has grown."]}, "run_times": ["search of a film's placings with PET-MAD (168 atoms): 198 s on 16 vCPUs (AMD EPYC).", "r²SCAN+rVV10 relaxation of a slab, 5 runs (64 to 168 atoms): 43 to 1,964 s each on 16 vCPUs (AMD EPYC, Intel Xeon)."]}